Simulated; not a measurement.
{"material": "amorphous SiO₂/largely crystalline HfO₂ with an oxide layer of 75% Al and 25% Eu", "family": "dipole layers between amorphous silica and largely crystalline hafnia", "design": {"dopant": "Eu", "codopant": "Al", "share": 75}, "added_cations_1e14_per_cm2": {"Al": 5.44, "Eu": 1.81}, "method": "Learned potentials made this structure. NEP89 quenched the two films, and PET-MAD relaxed them, and then, with every mass set to 25 u, melted the middle of the stack at 5000 K, held it at 3200 K for 4.5 ps, cooled it to 1400 K in 9 ps and then to 100 K, and relaxed it. r²SCAN in VASP at 420 eV (PAW, Γ point, dipole correction) then relaxed it for up to 12 steps, towards 0.12 eV/Å. Atoms tagged 0 stayed where the potentials put them, and those tagged 2 moved as one body. A threshold shift is the vacuum step of a blank, which is the same stack with a layer of HfO₂, less this stack's. The learned potential is poor for open 4f shells, so it melted Y in place of Eu, and only the DFT relaxation tells the two apart. There Eu is trivalent, with its 4f electrons held in the core, so their levels are left out of the gap. Our DFT code has no PAW file of Eu, Gd or Yb with 4f in the core, so VASP calculated these cells. The undoped ones are our DFT code's.", "check_against_measurements": "This method missed its check: for six elements, differences between mean shifts were 0.32 V off, where 0.25 was allowed and predicting no change gives 0.44. That supports a large change's direction, and not its size. The other quantities are unchecked. Measured with Al alone, in other stacks: +40 mV for each 10¹⁴/cm² (Suarez-Segovia et al., IEEE Electron Device Letters), and +0.12 V for 0.56 nm of its oxide (Zheng et al., IEEE Transactions on Electron Devices, 2022). No measured shift was compared for Eu.", "limits": "There is no silicon channel, gate metal or fixed charge, and the layer was put at the interface by hand. The potentials have no explicit long-range electrostatics. PET-MAD's energies favour large dipoles more than r²SCAN's do, so it probably exaggerates differences between layers. The slab's free faces can set its gap. The melt's height is fixed by an assumed volume for each oxide, which the added thickness mostly repeats.", "note": "This is one small glass. Its step scatters from glass to glass by 0.6 to 1.2 V, depending on the layer, so only the mean of many is a prediction. A state's shares are of its weight inside VASP's PAW spheres, and another division would give other shares.", "zero_of_the_shifts": "The blank only adds HfO₂ to HfO₂, which should shift nothing, yet its vacuum step lies 0.26 ± 0.05 V from that of the stack with no layer, for an unknown cause. So the zero of these shifts is unsure by about that much, and those from the blank were mostly more negative than the measured ones.", "threshold_shift_of_all_cells_V": {"mean": 0.061, "standard_error": 0.088, "cells": 125, "mean_from_the_stack_with_no_layer": 0.329}, "r2SCAN": {"vacuum_step_hafnia_less_silica_eV": -1.255, "slab_gap_eV": 4.468, "highest_filled_state_shares": {"Si": 0.0, "O": 0.95, "Hf": 0.05, "Al": 0.0, "Eu": 0.0}, "lowest_empty_state_shares": {"Si": 0.0, "O": 0.14, "Hf": 0.85, "Al": 0.0, "Eu": 0.01}, "threshold_shift_V": -0.351, "largest_force_left_eV_per_angstrom": 0.242, "dopants": {"Al": {"effective_coordination_number": 4.26, "oxygen_bond_angstrom": 1.792, "share_of_its_oxygens_on_Si": 0.4, "share_of_its_oxygens_on_Hf": 0.64}, "Eu": {"effective_coordination_number": 5.46, "oxygen_bond_angstrom": 2.328, "share_of_its_oxygens_on_Si": 0.64, "share_of_its_oxygens_on_Hf": 0.27}}, "Si_O_Si_bridges": 41, "oxygens_on_one_Si": 14, "O_O_bonds": 0}, "structure_from_the_learned_potentials": {"cell_angstrom": [10.5, 10.5, 29.0], "elements": "Si Si O O Si O O Si O Si Si Si O O O O Si Si O O O O Si O O O O O Si O Si O O O O O Si O Si O Si O O O O O O O O O Si O Si Si Si Si O Si O O O O O Si Si O O O O O O Si O Hf O Hf O O O O O O O O O Hf O Hf Hf O O O O O O Hf Hf O Hf Hf O O O O O O Hf Hf O Hf Hf Hf O O Hf O Hf O O Hf O Hf O O Hf Hf O Hf O O O O O O Hf O O O O Hf O Hf O O Al O O O O O O Al Eu O O O Al O Al O Al O Al Eu", "tags": "01100001000110100010110101011010010101101011100000010111000111101101010122212111112121121221121211112112222111212221222222221211222111221122111111111111111111111111", "positions_angstrom": [[4.136, 7.156, 6.52], [6.308, 7.357, 13.91], [5.899, 8.451, 12.789], [8.192, 3.64, 8.839], [0.783, 10.255, 6.172], [3.46, 0.611, 9.205], [5.888, 6.121, 8.739], [4.801, 9.04, 11.757], [10.328, 5.417, 8.117], [1.398, 2.364, 6.666], [1.23, 7.497, 6.092], [0.363, 10.443, 14.937], [7.137, 6.138, 13.214], [1.045, 3.868, 6.242], [2.522, 2.849, 10.063], [9.166, 0.664, 9.038], [3.33, 0.616, 7.597], [4.938, 7.411, 9.136], [1.589, 6.842, 12.118], [4.761, 0.127, 7.058], [6.12, 1.483, 13.127], [9.513, 6.849, 12.392], [5.347, 4.935, 7.717], [5.378, 10.492, 11.194], [4.253, 4.158, 8.626], [4.906, 6.526, 14.353], [7.31, 9.97, 7.274], [1.36, 5.925, 9.837], [0.156, 7.694, 11.616], [4.71, 5.647, 6.401], [8.406, 3.27, 10.452], [0.608, 2.029, 8.047], [0.932, 1.259, 5.537], [1.034, 0.647, 10.142], [3.703, 7.352, 8.079], [3.517, 5.038, 11.016], [5.804, 9.42, 7.342], [4.942, 2.675, 10.857], [8.606, 5.568, 12.823], [8.168, 1.87, 6.892], [10.426, 1.552, 9.433], [9.794, 10.191, 6.769], [7.364, 2.081, 10.885], [9.216, 4.996, 14.235], [2.724, 1.015, 11.948], [0.265, 6.257, 5.648], [1.03, 7.616, 7.721], [5.348, 8.243, 6.274], [2.071, 10.156, 7.191], [5.714, 8.797, 8.846], [7.937, 3.423, 7.265], [9.927, 2.696, 10.45], [8.584, 0.428, 7.516], [2.51, 1.254, 10.356], [3.904, 3.704, 10.142], [1.912, 5.408, 11.261], [6.418, 3.913, 7.088], [10.377, 4.962, 6.555], [2.784, 7.264, 5.664], [4.523, 7.797, 10.677], [6.411, 0.415, 15.875], [8.411, 4.494, 11.573], [1.953, 7.013, 16.174], [0.256, 6.779, 8.886], [5.945, 1.536, 11.525], [0.532, 9.178, 11.966], [2.973, 2.084, 6.968], [10.086, 7.669, 10.039], [0.846, 8.879, 5.321], [1.321, 4.248, 12.177], [8.918, 4.305, 6.31], [9.475, 5.294, 15.842], [3.563, 0.341, 23.615], [10.183, 7.339, 22.151], [6.049, 2.09, 21.851], [8.874, 5.711, 19.625], [6.047, 5.589, 21.858], [7.522, 4.195, 19.408], [2.571, 4.807, 17.702], [7.418, 0.339, 19.7], [4.695, 3.747, 19.833], [7.718, 9.513, 17.58], [0.798, 9.088, 21.859], [0.041, 5.641, 18.466], [0.796, 5.59, 21.864], [0.718, 7.426, 17.739], [2.044, 2.072, 17.948], [2.27, 2.09, 23.243], [5.315, 1.877, 14.879], [8.812, 3.838, 23.62], [8.772, 2.095, 21.655], [10.28, 9.152, 18.072], [9.889, 0.319, 20.008], [3.525, 2.096, 21.659], [6.964, 2.212, 18.016], [10.183, 3.839, 22.148], [0.796, 3.724, 18.456], [7.494, 7.265, 19.196], [0.729, 0.428, 18.432], [8.437, 2.179, 19.537], [6.048, 9.088, 21.856], [0.798, 0.945, 13.68], [2.162, 3.798, 19.916], [3.524, 9.087, 21.662], [3.561, 3.839, 23.617], [8.77, 5.588, 21.663], [2.269, 5.588, 23.248], [3.404, 9.132, 19.433], [9.954, 2.116, 18.196], [8.666, 9.142, 19.427], [2.269, 9.088, 23.246], [6.096, 0.285, 18.101], [8.812, 0.342, 23.61], [8.81, 7.339, 23.621], [7.518, 9.088, 23.244], [9.887, 7.489, 20.045], [10.186, 0.34, 22.142], [6.37, 3.838, 23.669], [3.52, 5.588, 21.661], [7.52, 2.09, 23.24], [3.56, 7.338, 23.616], [4.936, 0.34, 22.145], [6.373, 0.341, 23.669], [1.12, 3.838, 23.675], [3.519, 5.421, 19.444], [7.518, 5.588, 23.246], [9.811, 6.807, 16.272], [3.457, 2.032, 19.529], [1.123, 0.34, 23.669], [1.12, 7.341, 23.679], [6.37, 7.34, 23.672], [3.42, 1.32, 15.098], [4.735, 0.376, 19.954], [2.524, 9.806, 17.672], [4.932, 3.839, 22.144], [8.772, 9.085, 21.661], [2.318, 7.355, 19.074], [2.153, 0.348, 19.896], [0.798, 2.091, 21.856], [4.933, 7.337, 22.145], [9.913, 3.815, 20.056], [6.525, 4.155, 17.618], [4.661, 7.246, 20.069], [4.378, 1.384, 17.618], [4.564, 4.749, 14.566], [9.321, 10.052, 15.143], [4.361, 3.324, 13.589], [1.433, 9.235, 14.44], [7.033, 8.136, 15.096], [5.527, 3.797, 15.795], [0.376, 4.391, 16.192], [1.949, 5.253, 16.156], [2.219, 2.769, 13.45], [2.795, 4.992, 14.689], [3.396, 9.116, 12.642], [8.189, 4.776, 16.739], [5.808, 7.337, 18.717], [5.125, 8.902, 18.218], [1.788, 10.126, 12.773], [5.28, 5.762, 18.062], [2.839, 0.856, 16.714], [0.985, 0.635, 16.271], [7.732, 9.612, 15.788], [2.669, 7.449, 14.12]]}, "structure_after_r2SCAN": {"cell_angstrom": [10.5, 10.5, 29.0], "elements": "Si Si O O Si O O Si O Si Si Si O O O O Si Si O O O O Si O O O O O Si O Si O O O O O Si O Si O Si O O O O O O O O O Si O Si Si Si Si O Si O O O O O Si Si O O O O O O Si O Hf O Hf O O O O O O O O O Hf O Hf Hf O O O O O O Hf Hf O Hf Hf O O O O O O Hf Hf O Hf Hf Hf O O Hf O Hf O O Hf O Hf O O Hf Hf O Hf O O O O O O Hf O O O O Hf O Hf O O Al O O O O O O Al Eu O O O Al O Al O Al O Al Eu", "tags": "01100001000110100010110101011010010101101011100000010111000111101101010122212111112121121221121211112112222111212221222222221211222111221122111111111111111111111111", "positions_angstrom": [[4.136, 7.156, 6.52], [6.204, 7.386, 13.767], [5.599, 8.568, 12.852], [8.192, 3.64, 8.839], [0.783, 10.255, 6.172], [3.46, 0.611, 9.205], [5.888, 6.121, 8.739], [4.685, 9.13, 11.646], [10.328, 5.417, 8.117], [1.398, 2.364, 6.666], [1.23, 7.497, 6.092], [0.237, 10.531, 14.66], [6.977, 6.294, 12.853], [1.045, 3.868, 6.242], [2.493, 2.9, 9.985], [9.166, 0.664, 9.038], [3.33, 0.616, 7.597], [4.938, 7.411, 9.136], [1.518, 6.899, 12.055], [4.761, 0.127, 7.058], [6.08, 1.55, 13.075], [9.472, 6.832, 12.431], [5.347, 4.935, 7.717], [5.362, 10.537, 11.118], [4.253, 4.158, 8.626], [4.89, 6.522, 14.307], [7.31, 9.97, 7.274], [1.451, 6.013, 9.752], [0.047, 7.695, 11.589], [4.71, 5.647, 6.401], [8.388, 3.269, 10.439], [0.608, 2.029, 8.047], [0.932, 1.259, 5.537], [1.045, 0.661, 10.137], [3.703, 7.352, 8.079], [3.475, 5.056, 11.042], [5.804, 9.42, 7.342], [4.912, 2.712, 10.829], [8.442, 5.618, 12.738], [8.168, 1.87, 6.892], [10.42, 1.556, 9.431], [9.794, 10.191, 6.769], [7.339, 2.083, 10.833], [8.786, 5.071, 14.247], [2.71, 1.132, 11.897], [0.265, 6.257, 5.648], [1.03, 7.616, 7.721], [5.348, 8.243, 6.274], [2.071, 10.156, 7.191], [5.714, 8.797, 8.846], [7.937, 3.423, 7.265], [9.908, 2.691, 10.451], [8.584, 0.428, 7.516], [2.515, 1.315, 10.312], [3.876, 3.745, 10.139], [1.869, 5.474, 11.204], [6.418, 3.913, 7.088], [10.377, 4.962, 6.555], [2.784, 7.264, 5.664], [4.517, 7.798, 10.66], [6.34, 0.41, 15.614], [8.352, 4.499, 11.538], [1.754, 7.133, 15.923], [0.256, 6.779, 8.886], [5.921, 1.573, 11.482], [0.367, 9.209, 11.829], [2.973, 2.084, 6.968], [9.962, 7.561, 10.027], [0.846, 8.879, 5.321], [1.152, 4.329, 12.033], [8.918, 4.305, 6.31], [9.246, 5.402, 15.792], [3.509, 0.438, 23.186], [10.129, 7.436, 21.722], [5.995, 2.186, 21.422], [8.751, 5.738, 19.137], [5.993, 5.685, 21.429], [7.403, 4.177, 19.295], [2.48, 4.898, 17.333], [7.355, 0.398, 19.368], [4.692, 3.816, 19.22], [7.63, 9.549, 17.286], [0.744, 9.184, 21.43], [0.063, 5.699, 18.202], [0.741, 5.687, 21.435], [0.575, 7.538, 17.52], [2.003, 2.16, 17.575], [2.216, 2.187, 22.814], [5.199, 1.937, 14.787], [8.758, 3.935, 23.19], [8.718, 2.191, 21.226], [10.196, 9.294, 17.732], [9.815, 0.428, 19.629], [3.471, 2.193, 21.23], [6.91, 2.257, 17.702], [10.129, 3.936, 21.719], [0.743, 3.794, 18.114], [7.403, 7.342, 18.858], [0.653, 0.532, 18.084], [8.389, 2.228, 19.169], [5.994, 9.185, 21.427], [0.6, 1.023, 13.392], [2.161, 3.874, 19.539], [3.47, 9.184, 21.233], [3.507, 3.936, 23.188], [8.716, 5.685, 21.234], [2.215, 5.685, 22.819], [3.356, 9.225, 19.061], [9.906, 2.196, 17.824], [8.589, 9.216, 19.067], [2.215, 9.184, 22.817], [6.048, 0.351, 17.769], [8.758, 0.438, 23.18], [8.756, 7.436, 23.192], [7.464, 9.184, 22.815], [9.822, 7.548, 19.584], [10.132, 0.436, 21.713], [6.316, 3.935, 23.24], [3.466, 5.685, 21.232], [7.466, 2.187, 22.81], [3.506, 7.435, 23.187], [4.882, 0.436, 21.716], [6.319, 0.438, 23.24], [1.066, 3.934, 23.246], [3.397, 5.596, 19.02], [7.464, 5.684, 22.817], [9.622, 6.929, 16.157], [3.385, 2.116, 19.119], [1.069, 0.437, 23.24], [1.066, 7.438, 23.25], [6.316, 7.436, 23.242], [3.341, 1.242, 14.775], [4.672, 0.469, 19.543], [2.446, 9.873, 17.334], [4.878, 3.936, 21.715], [8.718, 9.182, 21.232], [2.266, 7.425, 18.741], [2.102, 0.455, 19.523], [0.744, 2.188, 21.427], [4.879, 7.434, 21.716], [9.847, 3.883, 19.648], [6.23, 4.155, 17.636], [4.594, 7.39, 19.677], [4.336, 1.462, 17.195], [4.475, 4.794, 14.51], [9.213, 10.114, 14.877], [4.281, 3.369, 13.538], [1.358, 9.366, 14.218], [7.043, 8.105, 14.906], [5.444, 3.852, 15.722], [0.193, 4.501, 15.936], [1.745, 5.391, 15.856], [2.075, 2.859, 13.349], [2.703, 5.111, 14.467], [3.2, 9.231, 12.322], [8.121, 4.953, 16.932], [5.742, 7.459, 18.322], [5.031, 9.002, 17.823], [1.64, 10.223, 12.533], [5.122, 5.915, 17.72], [2.751, 0.884, 16.377], [0.884, 0.758, 15.963], [7.655, 9.639, 15.509], [2.716, 7.607, 13.956]]}, "run_times": ["melt and quench of 2 cells with the learned potential PET-MAD, 64 runs (164 atoms): 3,118 to 6,490 s each on 4 vCPUs (AMD EPYC).", "r²SCAN relaxation in VASP, 128 runs (164 atoms): 824 to 10,440 s each on 16 vCPUs (AMD EPYC, Intel Xeon).", "HSE06 single point in VASP, 4 runs (164 atoms): 1,146 to 2,116 s each on 16 vCPUs (AMD EPYC)."]}